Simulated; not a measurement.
{"formula": "BiHfSbO6", "space_group": "P-31c", "property": "dielectric response", "method": {"name": "r²SCAN perturbation theory, at 0 K", "program": "dft", "known_error": "In our tests of r²SCAN on salts of Pb or Bi, without spin–orbit coupling, the static permittivity was typically 17% from the measured one and up to 68% (12 crystals), and no electronic permittivity under 10 was compared with a measurement."}, "notes": ["The indices and the reflectance, at normal incidence, hold well below the gap and above the vibrations, and the polarisability is by Clausius and Mossotti's relation. A single permittivity is a mean over directions, and the single index and the reflectance follow from the mean electronic permittivity. The principal indices are listed lowest first, and the birefringence is their spread.", "Tensors have x along a and y in the plane of a and b, and a Born tensor is that of the atom at its site's listed position, with a row for each direction of the field.", "The listed frequencies are harmonic, at Γ and transverse, with each degenerate set given once. Stability away from Γ wasn't calculated.", "The remaining notes are on the crystal's structure and ground state.", "With spin–orbit coupling a gap in r²SCAN is usually too narrow, so it needn't be nearer the real one than the gap without."], "structure": {"cell": {"a": 5.406, "c": 9.839}, "sites": [["Bi", "2b", 0, 0, 0], ["Hf", "2c", "1/3", "2/3", 0.25], ["Sb", "2d", "2/3", "1/3", 0.25], ["O", "12i", 0.0133, 0.3714, 0.6392]], "relaxed_in": "r²SCAN", "starting_structure": "a calculated one from the Alexandria database"}, "values": {"static_permittivity": 34.5, "electronic_permittivity": 4.74, "ionic_permittivity": 29.8, "refractive_index": 2.18, "principal_refractive_indices": [2.131, 2.2, 2.2], "birefringence": 0.069, "reflectance_below_the_gap": 0.137, "electronic_polarisability_Å3_per_formula_unit": 16.5, "static_permittivity_tensor": [[33.6, 0, 0], [0, 33.6, 0], [0, 0, 36.4]], "electronic_permittivity_tensor": [[4.84, 0, 0], [0, 4.84, 0], [0, 0, 4.54]], "born_charges_e": [{"site": "Bi", "mean": 5.12, "tensor": [[4.95, 0.04, 0], [-0.04, 4.95, 0], [0, 0, 5.46]]}, {"site": "Hf", "mean": 5.23, "tensor": [[5.73, 0, 0], [0, 5.73, 0], [0, 0, 4.23]]}, {"site": "Sb", "mean": 4.95, "tensor": [[5.27, 0, 0], [0, 5.27, 0], [0, 0, 4.29]]}, {"site": "O", "mean": -2.55, "tensor": [[-2.73, 0.05, 0.8], [0.04, -2.59, -1.09], [0.76, -1.07, -2.33]]}], "infrared_active_frequencies_cm-1": [74, 86, 92, 107, 178, 179, 237, 304, 384, 404, 458, 494, 540, 565], "permittivity_that_each_adds": [0.94, 10.9, 6.45, 1.16, 0.3, 1.27, 2.66, 0.96, 2.51, 1.67, 0.52, 0.19, 0.08, 0.22], "other_optical_frequencies_cm-1": [85, 88, 123, 138, 210, 264, 278, 295, 320, 342, 457, 499, 511, 517, 605, 637, 645, 649, 654, 655], "highest_polar_longitudinal_frequency_cm-1": 674}, "ground_state": {"method": "r²SCAN", "program": "dft", "energy_above_hull_meV_per_atom": 78, "magnetic_order": "none"}, "notes_on_the_results": {"notes": ["Of the 29.8 that the ions add to the mean permittivity, 10.9 comes from the vibration at 86 cm⁻¹ (kinetic energy 65% Bi, 15% Hf and 13% O), 6.45 from that at 92 cm⁻¹ (37% Sb, 34% Bi and 24% O) and 2.66 from that at 237 cm⁻¹ (44% O, 42% Hf and 12% Sb). The lowest vibration that adds 0.1 or more is at 74 cm⁻¹ (97% Bi), and adds 0.94. The polar vibrations' mean frequency, weighted by what each adds and taken over inverse squares, is 107 cm⁻¹.", "The lowest optical vibration's kinetic energy is 97% Bi, and the highest one's 85% O and 12% Sb.", "The structure's symmetry forbids piezoelectricity.", "The remaining notes are on the crystal's structure and ground state.", "Without spin–orbit coupling, a wide gap in r²SCAN of an oxide of Bi is typically within about 10% of the measured edge of absorption."]}, "run_times": {"this_property": ["r²SCAN DFPT Γ-point phonons, permittivity and Born charges with their ground state (18 atoms, 75 k-points, further k-points of its own for the field's response): 77 s on 16 vCPUs (Intel Xeon)."]}}